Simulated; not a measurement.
{"formula": "Na3La2PaSe6", "space_group": "C2/m", "property": "electric field gradients and quadrupole couplings", "method": {"name": "r²SCAN+rVV10", "program": "dft", "known_error": "In our tests on 74 crystals, none a known magnet or with a U, 83 quadrupole couplings lay typically 10% from the measured ones, but small ones can be far off, and in four salts with nearly degenerate d orbitals Fe's Mössbauer splittings were mostly 1.6 to 3 times too large."}, "notes": ["The gradients are for atoms at rest. Vzz is the tensor's principal value of largest size. A coupling is the size of eQVzz/h, for the isotope's tabulated quadrupole moment Q (Stone, IAEA, INDC(NDS)-0833, 2021). A site's number counts its element's sites in the structure's order.", "Spin–orbit coupling is left out, which can move the gradients at and beside Pa. In our tests it moved some heavy elements' by next to nothing, and Bi's in Bi₂Se₃ by over half.", "The gradients are those of the magnetic state, whose order, uneven filling of the orbitals or slight distortion can give a site a gradient or an asymmetry that the structure's symmetry forbids. Where it makes a site's atoms differ, the largest is given. An NQR line leaves out the hyperfine field of that order, which would split it.", "The remaining notes are on the crystal's structure and ground state.", "Few compounds of Pa have been made, so a missing competing phase is likelier than usual.", "A partly filled 5f shell has several states in r²SCAN, and a calculation can end in one that is up to 0.1 eV per atom above the lowest, with another gap and another ranking of the magnetic orders.", "r²SCAN puts the filled 5f levels of protactinium too high and the empty ones too low, which can close a gap.", "r²SCAN+rVV10 can give a metal moments that are too large, or that the real one lacks, and can choose the wrong order."], "caution": "Some of these results are doubtful; see the notes after them.", "values": {"sites": {"Na1": {"Vzz_1e21_V_per_m2": 0.25, "asymmetry": 0.47, "Vzz_axis": "towards a neighbouring Se", "isotope": "23Na", "quadrupole_coupling_size_MHz": 0.64, "highest_NQR_line_MHz": 0.331}, "Na2": {"Vzz_1e21_V_per_m2": -0.15, "asymmetry": 0.43, "Vzz_axis": "towards a neighbouring Se", "isotope": "23Na", "quadrupole_coupling_size_MHz": 0.373, "highest_NQR_line_MHz": 0.192}, "La": {"Vzz_1e21_V_per_m2": 3.06, "asymmetry": 0.08, "isotope": "139La", "quadrupole_coupling_size_MHz": 15.2, "highest_NQR_line_MHz": 3.27}, "Pa": {"Vzz_1e21_V_per_m2": null}, "Se1": {"Vzz_1e21_V_per_m2": -0.54, "asymmetry": 0.88}, "Se2": {"Vzz_1e21_V_per_m2": -0.54, "asymmetry": 0.71}}}, "structure": {"cell": {"a": 7.414, "b": 12.856, "c": 7.305, "beta": 109.81}, "sites": [["Na", "2a", 0, 0, 0], ["Na", "4g", 0, 0.3314, 0], ["La", "4h", 0, 0.1652, 0.5], ["Pa", "2d", 0, 0.5, 0.5], ["Se", "4i", 0.259, 0, 0.7433], ["Se", "8j", 0.2422, 0.3378, 0.7434]], "relaxed_in": "r²SCAN+rVV10", "starting_structure": "a calculated one from the Alexandria database"}, "ground_state": {"method": "r²SCAN+rVV10", "program": "dft", "energy_above_hull_meV_per_atom": 29, "magnetic_order": "antiferromagnetic", "kind_of_order_is_decided_in_this_method": false}, "notes_on_the_results": {"notes": ["In 10²¹ V/m², Vzz comes out as +8.46 (asymmetry 0.87) at Pa. That isn't given as a value, since the f shell may be partly filled, and this calculation can't be relied on for which of its orbitals are filled.", "At La, Se1 and Se2, a coarser mesh of k-points may change the gradient by up to a quarter, or by 0.04 × 10²¹ V/m² where it is small.", "Where the asymmetry is near 1, Vzz's sign and axis say little.", "The remaining notes are on the crystal's structure and ground state.", "The ground state's moments on protactinium are the spins alone, without the orbital moments that spin–orbit coupling brings. The real moments on protactinium, and their order, may be quite different, or they may vanish.", "The magnetic order is undecided, since the lowest states are too close to rank with confidence."]}, "run_times": {"this_property": ["r²SCAN+rVV10 single point with electric field gradients, 2 runs (24 atoms, spin-polarised): 14 min (144 k-points) and 14 min (300 k-points) on 16 vCPUs (Intel Xeon)."]}}